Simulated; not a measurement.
{"formula": "MgAu2F12", "space_group": "P-4m2", "property": "Bader charges", "method": {"name": "r²SCAN+rVV10, with Bader's analysis of the density", "program": "our DFT code", "known_error": "In our tests on over 100 crystals, our DFT code's and VASP's mean charges of an element differed by 0.01 e in the median, and by about 0.3 e at most, in perchlorates, where our DFT code's match a calculation with all the electrons."}, "notes": ["Sites are numbered by element in the order of the structure's list, and are given only where an element's atoms differ by 0.05 e or more.", "A Bader charge is not an oxidation state: in a salt it's usually smaller, and in an alloy it also counts how the atoms share the space.", "Our own script averages the atoms' charges, and gives any maximum of the density on a bond between two like atoms of a non-metal or metalloid to those atoms.", "The values leave out spin–orbit coupling.", "The remaining notes are on the crystal's structure and ground state.", "In our tests on compounds of Rh, Ir, Pd, Pt or Au with oxygen or a halogen, the gap in r²SCAN+rVV10 was typically 30 to 50% narrower than HSE06's, which may itself be too wide."], "caution": "The crystal's structure or ground state is in some doubt; see the notes after the results.", "values": {"mean_charges_e": {"Mg": 1.83, "Au": 2.17, "F": -0.51}, "charges_of_unlike_sites_e": {"F1": -0.47, "F2": -0.48, "F3": -0.53}, "mean_basin_volumes_Å3": {"Mg": 5.7, "Au": 12.0, "F": 14.2}}, "structure": {"cell": {"a": 5.925, "c": 6.419}, "sites": [["Mg", "1a", 0, 0, 0], ["Au", "2g", 0, 0.5, 0.2173], ["F", "2g", 0, 0.5, 0.5123], ["F", "2g", 0, 0.5, 0.9209], ["F", "8l", 0.2012, 0.2461, 0.205]], "relaxed_in": "r²SCAN+rVV10", "starting_structure": "a calculated one from the Materials Project"}, "ground_state": {"method": "r²SCAN+rVV10", "program": "our DFT code", "energy_above_hull_meV_per_atom": 141, "magnetic_order": "none"}, "notes_on_the_results": {"notes": ["The basins leave out 11% of the cell, where the density is under 0.001 electrons per bohr³.", "The remaining notes are on the crystal's structure and ground state.", "The crystal lies 141 meV per atom above another structure of this formula, one built by analogy with a form of CdAu₂F₁₂, in space group C2/c."]}, "run_times": {"this_property": ["Our DFT code, r²SCAN+rVV10 single point with Bader charges (15 atoms, 192 k-points): 20 s on 4 vCPUs (AMD EPYC)."]}}